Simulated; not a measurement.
{"formula": "Ag2RuF6", "space_group": "P4/mnc", "property": "orbital make-up of the electronic states", "method": {"name": "r²SCAN, with Löwdin's projections of the states", "program": "our DFT code", "known_error": "In our tests on 61 crystals, our DFT code and VASP agreed within 0.05 eV on a centre and 1 point on a share nine times in ten, but another choice of orbitals often changes a share by 10 to 60% of itself, and typically moves a centre by 0.1 eV, or by 0.3 for an early metal's d and 0.7 for a metal's p."}, "notes": ["Our DFT code projects the states on free atoms' orbitals, made orthogonal by Löwdin's method, and our own script averages over energy, so counts and shares are approximate.", "A shell's centre is the mean energy of the middle 80% of its filled states, over all its element's atoms, and its marks are the means around their 10% and 90% points. Its count includes its share of the bonds, so a formally empty shell has one too.", "What a shell has below the lowest energy that is counted, as in the 2s bands of N, O and F, is left out, so its count can be short.", "Energies are from the valence-band top, and states are counted down to −12 eV. A shell may have gaps between its marks, so its centre is a mean and needn't be a level. Weight in a distant band can pull a mark far out, and the centre too.", "The shares of the highest filled and the lowest empty state are means over any states that are degenerate with them. Those within 0.3 eV can differ, since a flatter band nearby can outweigh that state.", "The rest of the states lies in shells that aren't named, such as most elements' outer s, or in no orbital, as between the atoms. Most metals' empty p shells aren't projected on, so their neighbours' counts and shares take in part of that weight.", "The remaining notes are on the crystal's structure and ground state.", "r²SCAN can choose the wrong magnetic order, or give one to a crystal that really has none."], "caution": "The crystal's structure or ground state is in some doubt; see the notes after the results.", "values": {"filled_shells": {"Ag 4d": {"electrons_per_atom": 9.9, "centre_eV": -1.73, "lower_mark_eV": -2.9, "upper_mark_eV": -1.1}, "Ru 4d": {"electrons_per_atom": 5.6, "centre_eV": -4.05, "lower_mark_eV": -7.2, "upper_mark_eV": -0.3}, "F 2p": {"electrons_per_atom": 5.6, "centre_eV": -5.01, "lower_mark_eV": -6.8, "upper_mark_eV": -3.1}}, "shares_within_0.3_eV_of_the_valence_band_top_percent": {"Ru 4d": 67, "F 2p": 26, "Ag 4d": 4, "the rest": 3}, "shares_within_0.3_eV_of_the_conduction_band_bottom_percent": {"Ru 4d": 73, "F 2p": 22, "Ag 4d": 1, "the rest": 3}, "shares_of_the_highest_filled_state_percent": {"Ru 4d": 67, "F 2p": 29, "Ag 4d": 3, "the rest": 1}, "shares_of_the_lowest_empty_state_percent": {"Ru 4d": 75, "F 2p": 19, "Ag 4d": 1, "the rest": 6}}, "structure": {"cell": {"a": 5.857, "c": 7.698}, "sites": [["Ag", "4d", 0, 0.5, 0.25], ["Ru", "2a", 0, 0, 0], ["F", "4e", 0, 0, 0.244], ["F", "8h", 0.1482, 0.2989, 0]], "relaxed_in": "r²SCAN", "starting_structure": "a calculated one from the Alexandria database"}, "ground_state": {"method": "r²SCAN", "program": "our DFT code", "energy_above_hull_meV_per_atom": 32, "magnetic_order": "antiferromagnetic"}, "notes_on_the_results": {"notes": ["The remaining notes are on the crystal's structure and ground state.", "The crystal lies 32 meV per atom above another structure of this formula, one from OQMD in space group P4_2/mnm.", "Without a U, the gap in r²SCAN of a compound with moments on an open d shell can be several times too narrow.", "The ground state leaves out spin–orbit coupling, which is strong on Ru, and can change or remove the moments, and with them the order and any gap."]}, "run_times": {"this_property": ["Our DFT code, r²SCAN single point with density of states (18 atoms, 100 k-points, 800-point k-mesh for the density of states, spin-polarised): 42 s on 16 vCPUs (AMD EPYC)."]}}